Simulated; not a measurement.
{"formula": "YOF", "space_group": "R-3m", "property": "a dopant's or impurity's charge states, levels and formation energy", "of": {"defect": "Hf on Y's site"}, "series": ["Guests on Y's site in YOF (R-3m)", "Hf on Y's site in different crystals"], "results": {"r²SCAN": {"method": {"name": "r²SCAN supercell at one k-point, searched from several starting structures in PBEsol, corrected for its size, and set against HSE06's band edges, with the energies of the states that are stable or nearly so from a larger supercell of 132 atoms", "program": "VASP 6.6.1 for the supercells and the alignment of the band edges, and our DFT code for the host's permittivities, gap in HSE06 and competing phases, with our own scripts for the search, the relaxations and the size correction", "known_error": "As it's run here, against 33 measured levels of 4d and 5d metals on a site (21 in Si or Ge), this method was 0.18 eV off on average, or 14% of the gap (35% at worst), and mostly too high, where guessing mid-gap is 26% off. Any that it didn't find in the gap (5) count as at its edge. That passed our mark. As it's run here, 16 levels of single donors were 0.12 eV from measured ones on average, or 39% of their mean depth. It gave no value for 4 more, which may be the harder ones. The tests of the method as it's run here weren't blind: the calculation, and our rules for which values count, were refined after results on those cases had been seen, though nothing was fitted to them. With earlier builds and no larger supercell, a blind test missed our pass mark on 20 donors, whose depths were 0.15 eV from measured ones on average (75% of the mean depth). Formation energies were checked only for 8 interstitial 3d metals in Si, and were 0.43 eV (16%) from measured ones on average, and mostly too low.", "formation_energies": "They are VASP's, all raised by 0.17 eV, which is our DFT code's difference from it on single points at a charge of +1, each with its own elements. That is because VASP's PAW files here are lighter."}, "values": {"host_band_gap_in_HSE06_eV": 6.64, "stable_charges": null, "transition_levels": [{"charges": "+1/0", "above_valence_band_eV": null, "below_conduction_band_eV": null}, {"charges": "0/-1", "above_valence_band_eV": null, "below_conduction_band_eV": null}], "formation_energy_with_fermi_level_at_valence_band_top_eV": {"+1": -4.11, "0": null, "-1": 7.66}, "formation_energy_with_fermi_level_in_mid_gap_eV": -0.79, "growth_for_these_energies": {"favours_the_defect": "most", "chemical_potentials_from_elements_at_0_K_eV": {"Hf": -0.06, "Y": -1.4}, "in_equilibrium_with": ["solid Hf₆O (structure by analogy)", "solid Y₂Hf₄O₁₁ from our own calculations", "solid Y₃O₂F₅ (structure by analogy)"]}, "unpaired_electrons": {"+1": 0, "0": 1, "-1": 0}}, "bader_charges": {"method": "Bader's partition of r²SCAN's density in our DFT code, on VASP's structures and spins, in units of e. They are usually much smaller than formal charges.", "doubt": "For this defect, or for many in silicon, our DFT code warned of the partition, or left some electrons in basins without a nucleus. So all these charges may be far off.", "by_the_cell's_charge": {"+1": {"guest": 2.74, "atom_that_it_replaces": 2.29, "nearest_neighbours": [{"element": "O", "count": 4, "mean_charge": -1.4, "in_the_perfect_crystal": -1.44}, {"element": "F", "count": 4, "mean_charge": -0.84, "in_the_perfect_crystal": -0.85}]}, "−1": {"guest": 2.7, "atom_that_it_replaces": 2.29, "nearest_neighbours": [{"element": "O", "count": 4, "mean_charge": -1.41, "in_the_perfect_crystal": -1.44}, {"element": "F", "count": 2, "mean_charge": -0.85, "in_the_perfect_crystal": -0.85}]}}}, "second_code": {"method": "Our DFT code repeated the stable states in r²SCAN as single points on VASP's structures and spins, with its own PAW files and its own energies of the elements. It then searched each for a lower electronic state, with the spin free and the atoms held. The structures, the band edges, any change in a larger supercell and any hydrogen-like estimate are taken from the first calculation, so those aren't checked. For a localised carrier only the closed shell at its structure was repeated, since its energy is taken from that.", "formation_energy_from_the_elements_in_mid_gap": {"dft_eV": 0.54, "difference_as_percent": 44.5}, "search_by_charge": {"+1": "It found no state more than 0.05 eV lower.", "−1": "It found no state more than 0.05 eV lower."}}}, "HSE06": {"method": {"name": "HSE06 supercell at one k-point, with the atoms relaxed from where r²SCAN left them after a search in PBEsol, and corrected for its size, with r²SCAN's changes of energy in a larger supercell of 132 atoms", "program": "Our DFT code, after the semilocal runs in VASP 6.6.1, with our own scripts for the search, the relaxations and the size correction", "known_error": "As it's run here, against 33 measured levels of 4d and 5d metals on a site (21 in Si or Ge), this method was 0.12 eV off on average, or 10% of the gap (32% at worst), and mostly too high, where guessing mid-gap is 26% off. Any that it didn't find in the gap (6) count as at its edge. That passed our mark. As it's run here, 19 levels of single donors were 0.10 eV from measured ones on average, or 32% of their mean depth. It gave no value for 1 more, which may be the harder ones. The tests of the method as it's run here weren't blind: the calculation, and our rules for which values count, were refined after results on those cases had been seen, though nothing was fitted to them. With an earlier build of VASP, no larger supercell and the atoms held, a blind test missed our pass mark on 20 donors, whose depths were 0.13 eV from measured ones on average (59% of the mean depth)."}, "values": {"host_band_gap_eV": 6.64, "stable_charges": [1, 0, -1], "transition_levels": [{"charges": "+1/0", "above_valence_band_eV": 5.86, "below_conduction_band_eV": 0.78}, {"charges": "0/-1", "above_valence_band_eV": 6.08, "below_conduction_band_eV": 0.56}], "capture_of_a_carrier": {"charge_before": 0, "captures": "hole", "zero_phonon_line_eV": 5.86, "relaxation_energy_eV": 1.17, "mean_phonon_energy_meV": 59, "huang_rhys_factor": 19.7, "classical_barrier_to_nonradiative_capture_eV": 4.71, "emission_peak_if_radiative_eV": 4.69, "emission_width_at_300_K_eV": 0.69}}}, "DD-RSH-CAM": {"method": {"name": "DD-RSH-CAM supercell at one k-point, with the atoms relaxed from where r²SCAN left them after a search in PBEsol, and corrected for its size, with r²SCAN's changes of energy in a larger supercell of 132 atoms", "program": "Our DFT code, after the semilocal runs in VASP 6.6.1, with our own scripts for the search, the relaxations and the size correction", "known_error": "As it's run here, against 31 measured levels of 4d and 5d metals on a site (21 in Si or Ge), this method was 0.17 eV off on average, or 13% of the gap (32% at worst), and mostly too high, where guessing mid-gap is 25% off. Any that it didn't find in the gap (6) count as at its edge. That passed our mark. It gave no value for 2 more. As it's run here, 20 levels of single donors were 0.15 eV from measured ones on average, or 50% of their mean depth, and mostly too deep. The tests of the method as it's run here weren't blind: the calculation, and our rules for which values count, were refined after results on those cases had been seen, though nothing was fitted to them. With an earlier build of VASP, no larger supercell and the atoms held, a blind test missed our pass mark on 17 donors, whose depths were 0.19 eV from measured ones on average (79% of the mean depth)."}, "values": {"host_band_gap_eV": 8.52, "stable_charges": [1, 0, -1], "transition_levels": [{"charges": "+1/0", "above_valence_band_eV": 7.15, "below_conduction_band_eV": 1.37}, {"charges": "0/-1", "above_valence_band_eV": 7.37, "below_conduction_band_eV": 1.16}], "capture_of_a_carrier": {"charge_before": 0, "captures": "hole", "zero_phonon_line_eV": 7.15, "relaxation_energy_eV": 1.34, "mean_phonon_energy_meV": 61, "huang_rhys_factor": 22.0, "classical_barrier_to_nonradiative_capture_eV": 6.29, "emission_peak_if_radiative_eV": 5.81, "emission_width_at_300_K_eV": 0.74}}}}, "formation_energy_from_the_elements_in_mid_gap": {"about": "The guest comes from its element at 0 K, and any atom that it replaces returns to its own, so no compound limits their chemical potentials. The Fermi level is in the middle of HSE06's gap, and each method has its own lowest charge there. The elements have r²SCAN's structures and magnetic orders in each method, but for weak moments and moves worth under 0.05 eV, and any change that r²SCAN found in a larger supercell is added in each. Unless it's noted otherwise, the r²SCAN and rev-vdW-DF2 values are VASP's, shifted by our DFT code's difference from it on single points in r²SCAN. The HSE06 value comes from the same code and supercells as its levels, with no dispersion forces. The rev-vdW-DF2 value comes from single points in VASP on r²SCAN's structures and spins, at each charge within 0.5 eV of the lowest in r²SCAN. HSE06's and rev-vdW-DF2's formation energies haven't been checked against measurements. HSE06's value rests on elemental Hf and Y, and a hybrid is poorly suited to a metal with partly filled d bands.", "r²SCAN": {"program": "VASP, shifted towards our DFT code", "charge": 1, "energy_eV": 0.54}, "HSE06": {"program": "our DFT code", "charge": 1, "energy_eV": 0.54, "by_charge_with_fermi_level_at_valence_band_top_eV": {"+1": -2.78, "0": 3.07, "−1": 9.15}}, "rev-vdW-DF2": {"program": "VASP, shifted towards our DFT code", "charge": 1, "energy_eV": 0.73}, "agreement": {"on_the_sign": "they agree", "spread_eV": 0.19, "spread_as_percent_of_the_mean_size": 31}}, "explaining_quantities": {"about": "These are for the first supercell, and the charges that came out stable, except those whose energy is only an estimate. Each functional relaxes from the last one's structure, and stops once it's predicted to gain under 8 meV more (16 in r²SCAN, after its first step), so distances may be a few hundredths of an Å off its own minimum, or still the last one's. One k-point can split bonds that should be equal, by as much as 6% for a soft centre in a narrow gap, and so a splitting of that size doesn't show a real distortion. A guest's move off its site may be false too. Orbitals are Kohn–Sham ones at the supercell's one k-point, which misses the band edges, and count from that functional's own valence-band top with no correction for the cell's charge, so they aren't transition levels. The nearest atoms needn't all be bonded.", "host_band_edges_on_r²SCAN's_structure_with_the_mean_potentials_aligned": {"r²SCAN": {"valence_band_top_eV": 0.0, "conduction_band_bottom_eV": 5.5}, "HSE06": {"valence_band_top_eV": -0.74, "conduction_band_bottom_eV": 5.89}}, "host_static_permittivity_in_r²SCAN_principal_values": [11.8, 12.6, 12.6], "r²SCAN": {"moments_and_shares": "within VASP's atomic spheres", "nearest_atoms_of_the_replaced_atom_Å": {"O": [2.26, 2.26, 2.26, 2.27], "F": [2.42, 2.43, 2.43, 2.43]}, "by_charge": {"+1": {"is_settled": false, "no_atom_moved_in_this_functional": true, "nearest_atoms_Å": {"O": [2.05, 2.05, 2.05, 2.09], "F": [2.39, 2.46, 2.47, 2.47]}, "guest_off_its_site_Å": 0.12, "largest_move_of_a_host_atom_Å": 0.18, "the_cell's_moment_μB": 0, "highest_filled_orbital": {"eV": -0.07, "percent_on_the_guest": 0}, "lowest_empty_orbital": {"eV": 5.48, "percent_on_the_guest": 13}}, "0": {"is_settled": false, "nearest_atoms_Å": {"O": [2.07, 2.07, 2.11, 2.19], "F": [2.31, 2.45, 2.65, 2.69]}, "guest_off_its_site_Å": 0.24, "largest_move_of_a_host_atom_Å": 0.2, "percent_of_the_trapped_carrier_on_the_guest": 50}, "-1": {"is_settled": false, "nearest_atoms_Å": {"O": [2.01, 2.03, 2.05, 2.07], "F": [2.37, 2.38, 2.5, 2.54]}, "guest_off_its_site_Å": 0.13, "largest_move_of_a_host_atom_Å": 0.29, "the_cell's_moment_μB": 0, "highest_filled_orbital": {"eV": 4.5, "percent_on_the_guest": 2}, "lowest_empty_orbital": {"eV": 5.64, "percent_on_the_guest": 6}}}}, "HSE06": {"moments_and_shares": "Hirshfeld's and Voronoi's, in our DFT code", "nearest_atoms_of_the_replaced_atom_Å": {"O": [2.26, 2.26, 2.26, 2.26], "F": [2.43, 2.43, 2.43, 2.43]}, "by_charge": {"+1": {"nearest_atoms_Å": {"O": [2.06, 2.06, 2.06, 2.08], "F": [2.39, 2.47, 2.48, 2.48]}, "guest_off_its_site_Å": 0.12, "largest_move_of_a_host_atom_Å": 0.18, "the_cell's_moment_μB": 0, "highest_filled_orbital": {"eV": -0.06, "percent_on_the_guest": 0}, "lowest_empty_orbital": {"eV": 6.63, "percent_on_the_guest": 7}}, "0": {"nearest_atoms_Å": {"O": [2.04, 2.05, 2.06, 2.08], "F": [2.37, 2.45, 2.5, 2.52]}, "guest_off_its_site_Å": 0.12, "largest_move_of_a_host_atom_Å": 0.23, "the_cell's_moment_μB": 1, "moment_on_the_guest_μB": 0.02, "highest_filled_orbital": {"eV": 5.1, "percent_on_the_guest": 1}, "lowest_empty_orbital": {"eV": 6.5, "percent_on_the_guest": 4}}, "-1": {"nearest_atoms_Å": {"O": [2.02, 2.04, 2.07, 2.08], "F": [2.38, 2.39, 2.51, 2.56]}, "guest_off_its_site_Å": 0.13, "largest_move_of_a_host_atom_Å": 0.28, "the_cell's_moment_μB": 0, "highest_filled_orbital": {"eV": 5.0, "percent_on_the_guest": 1}, "lowest_empty_orbital": {"eV": 6.79, "percent_on_the_guest": 4}}}}, "DD-RSH-CAM": {"moments_and_shares": "Hirshfeld's and Voronoi's, in our DFT code", "nearest_atoms_of_the_replaced_atom_Å": {"O": [2.26, 2.26, 2.26, 2.26], "F": [2.43, 2.43, 2.43, 2.43]}, "by_charge": {"+1": {"nearest_atoms_Å": {"O": [2.05, 2.05, 2.05, 2.07], "F": [2.39, 2.47, 2.48, 2.48]}, "guest_off_its_site_Å": 0.12, "largest_move_of_a_host_atom_Å": 0.18, "the_cell's_moment_μB": 0, "highest_filled_orbital": {"eV": -0.07, "percent_on_the_guest": 0}, "lowest_empty_orbital": {"eV": 8.54, "percent_on_the_guest": 5}}, "0": {"nearest_atoms_Å": {"O": [2.03, 2.04, 2.05, 2.08], "F": [2.36, 2.44, 2.5, 2.52]}, "guest_off_its_site_Å": 0.12, "largest_move_of_a_host_atom_Å": 0.24, "the_cell's_moment_μB": 1, "moment_on_the_guest_μB": 0.01, "highest_filled_orbital": {"eV": 5.7, "percent_on_the_guest": 1}, "lowest_empty_orbital": {"eV": 8.35, "percent_on_the_guest": 3}}, "-1": {"nearest_atoms_Å": {"O": [2.02, 2.03, 2.06, 2.07], "F": [2.38, 2.38, 2.51, 2.56]}, "guest_off_its_site_Å": 0.13, "largest_move_of_a_host_atom_Å": 0.28, "the_cell's_moment_μB": 0, "highest_filled_orbital": {"eV": 5.76, "percent_on_the_guest": 1}, "lowest_empty_orbital": {"eV": 8.68, "percent_on_the_guest": 3}}}}}, "structure": {"host": {"relaxed_in": "r²SCAN", "relaxed_by": "our DFT code", "cell": {"a": 3.796, "c": 18.899}, "sites": [["Y", "6c", 0, 0, 0.2415], ["O", "6c", 0, 0, 0.1213], ["F", "6c", 0, 0, 0.3695]], "starting_structure": "a measured one from the Crystallography Open Database"}, "defect_in_r²SCAN": {"supercell_vectors_Å": [[7.592, -6.575, 0.0], [-7.592, -2.192, 6.3], [-1.898, -7.671, -6.3]], "the_16_nearest_atoms_from_the_guest_by_charge_Å": {"+1, not settled": [["O", 0.01, -2.02, -0.39], ["O", 1.75, 1.01, -0.4], ["O", -1.74, 1.01, -0.4], ["O", 0.0, 0.0, -2.09], ["F", 0.0, 0.01, 2.39], ["F", -1.88, -1.09, 1.15], ["F", 0.0, 2.18, 1.15], ["F", 1.89, -1.09, 1.16], ["Y", 0.0, -2.2, -2.73], ["Y", 1.91, 1.1, -2.73], ["Y", -1.91, 1.1, -2.73], ["Y", -1.87, 3.3, 0.14], ["Y", -3.79, -0.02, 0.14], ["Y", 1.88, 3.29, 0.13], ["Y", 1.92, -3.28, 0.14], ["Y", -1.92, -3.28, 0.14]], "0, not settled": [["O", -1.64, 1.22, -0.32], ["O", 0.22, -2.03, -0.33], ["O", 0.17, 0.11, -2.1], ["O", 1.87, 1.09, -0.36], ["F", -1.71, -0.99, 1.2], ["F", 0.13, 0.1, 2.45], ["F", 2.08, -1.05, 1.25], ["F", 0.13, 2.38, 1.25], ["Y", 0.12, -2.1, -2.65], ["Y", -1.76, 1.16, -2.65], ["Y", 2.04, 1.18, -2.67], ["Y", -3.62, 0.07, 0.16], ["Y", -1.76, -3.18, 0.16], ["Y", 2.08, -3.21, 0.19], ["Y", -1.74, 3.41, 0.19], ["Y", 3.88, 0.08, 0.18]], "-1, not settled": [["O", -1.71, 1.0, -0.33], ["O", -0.06, -1.99, -0.4], ["O", 1.71, 1.06, -0.39], ["O", -0.04, 0.06, -2.07], ["F", -0.04, 0.06, 2.37], ["F", 1.81, -1.05, 1.14], ["F", -1.93, -1.06, 1.17], ["F", -0.03, 2.26, 1.16], ["Y", -0.08, -2.13, -2.73], ["Y", 1.86, 1.13, -2.75], ["Y", -2.05, 1.2, -2.64], ["Y", 3.75, 0.07, 0.14], ["Y", -1.96, -3.23, 0.15], ["Y", 1.82, 3.34, 0.14], ["Y", -3.82, 0.13, 0.06], ["Y", -2.01, 3.26, 0.06]]}}}, "notes": {"on all the methods": ["Charges from +1 to −1 were calculated, in a supercell of 66 atoms whose images lie 10.0 Å apart. There, at one mean-value k-point, away from Γ, VASP relaxed 33 defect structures with PBEsol, and then, with r²SCAN, the best at each charge that the defect held. A relaxation stops, often at its first step in the second functional, once it is predicted to gain under 4 meV more in the first or 8 meV in the second (16 after its first step), and that gain is counted. One that runs out of steps may have up to 50 meV left. The size correction (after Kumagai and Oba) uses a static permittivity of 11.8 to 12.6 by axis. Of the structures in PBEsol, 20 began from random distortions, at charges of +1, 0 and −1. Where PBEsol left other forms near the best there, the lowest few were relaxed in r²SCAN too. That stage found no clearly lower state that is counted. Since the first supercell's size can decide between close structures, two more of them, at a charge of −1, were relaxed in r²SCAN in a larger one too. No clearly lower state came of that.", "Only the nearest neighbours are listed, so longer bonds may be left out.", "Every value leaves out spin–orbit coupling, which in r²SCAN hardly changes the host's gap. It is strong in the 5d shell of Hf, so any level or spin that involves that shell is less sure.", "The host was relaxed with its symmetry kept. On a coarser k-mesh that both codes took, VASP's gap with the supercell's PAW files differs from our DFT code's in HSE06 by −0.002 eV (+0.0%), and in DD-RSH-CAM by +0.013 eV (+0.2%).", "DD-RSH-CAM's share of exact exchange comes from the electronic permittivity in r²SCAN, and wasn't made self-consistent. Fitted to the screening in the random-phase approximation on r²SCAN's bands, its inverse range is 1.47 Å⁻¹.", "The search can still miss a lower structure. In 91 settled defects of a random sample, twelve further random starting structures at each charge that they held lowered the least energy at some Fermi level by over 0.1 eV in 11, in r²SCAN's first supercell. The median of those falls was 0.4 eV (17% of the gap), and the largest 1.9 eV. Counting unstable charges too, 27 of 424 states fell by over 0.1 eV. This record's values include no such further random structures.", "To scale any error here, 0.1 eV is 1.5% of this crystal's gap in HSE06. The tests and other runs of ours that the methods' notes cite mostly used earlier builds of the programs."], "on r²SCAN": ["Aligned by the mean electrostatic potential, HSE06's valence-band top lies 0.74 eV below r²SCAN's, and its conduction-band bottom 0.39 eV above r²SCAN's, whose gap is 5.50 eV with the supercell's settings. Unless it is said below, a deep level stays put while those edges move, so its depth changes by that edge's shift.", "With r²SCAN, VASP also relaxed the states that are stable or nearly so in a larger supercell, of 132 atoms whose images lie 12.8 Å apart, and corrected them likewise. That changed their energies by 0.00 eV at +1, +0.04 eV at 0, −0.02 eV at 0 with the electron trapped and +0.11 eV at −1. The results include those changes, while the structures and the relaxation that follows a capture are the first cell's. Any other charge takes the change of the nearest one that was repeated without a trapped carrier. Counting from the valence-band top, the first cell alone gave (+1/0) at 5.56 eV; (0/−1) unsettled at 6.11 eV. Not all of that is settled.", "The charges' crossing (+1/−1) lies 5.89 eV above the valence-band top.", "At a charge of +1, it has 4 O at 2.05 to 2.09 Å and 4 F at 2.39 to 2.47 Å, where Y had 4 O at 2.26 Å and 4 F at 2.43 Å. At a charge of −1, it has 4 O at 2.01 to 2.07 Å and 4 F at 2.37 to 2.54 Å, where Y had 4 O at 2.26 Å and 4 F at 2.43 Å. At a charge of 0 the defect has the localised electron. 50% of its orbital is on one Hf. The Hf's 4 bonds to O, of 2.05 to 2.09 Å, lengthen by between 0.01 and 0.14 Å, and its 4 bonds to F, of 2.39 to 2.47 Å, change by between −0.15 and +0.23 Å. The Hf moves 0.19 Å relative to those neighbours.", "The following capture's numbers are only for information, and aren't settled, since the energy of one of its two charges isn't. At a charge of 0 the defect can capture a hole from the valence-band top, which frees 5.53 eV. The atoms then move, by 2.8 amu^½ Å in mass-weighted distance, and give 1.28 eV to phonons, so the emission peaks at 4.25 eV. Of that relaxation, 0.46 eV is the correction for the cell's size, mostly for the ions' polarisation beyond it. The motion and its forces are only those within the cell. By the forces that set off that motion, the phonons' mean energy is 60 meV, and so the Huang–Rhys factor is 21. That makes the band 0.65 eV wide at half its height in the cold, and 0.72 eV at 300 K. The two states' parabolas cross 3.5 eV up, which is the classical barrier to capture without light. Any error in HSE06's gap passes into these energies.", "Where Hf has a partly filled d or f shell, its levels are less sure, since r²SCAN misplaces such a shell.", "At a charge of 0 the electron settles deeply on Hf, whose empty levels r²SCAN may put far too low, so that charge's energy and levels aren't settled.", "These numbers aren't settled, and are only for information. The charges that came out stable are +1, 0 and −1. With the Fermi level at the valence-band top, the formation energy came out at 1.42 eV at a charge of 0. A localised carrier's energy is from an orbital of the distorted cell without it, and moves with its band edge from r²SCAN to HSE06. Counted from the valence-band top, the runs put the level (+1/0) at 5.53 eV and the level (0/−1) at 6.24 eV.", "F₂ and O₂ are taken as no richer than at 1000 K and 1 bar, and all else is at 0 K. With the Fermi level less than 4.11 eV above the valence-band top its energy is below zero, so it would form until it had pushed the Fermi level back.", "HSE06 often makes so wide a gap too narrow, by a few tenths of an eV or, in the widest, by over 2 eV, so levels may lie further from one edge or both than is given, and one just inside the true gap may be missed. The edges' error also passes into the formation energies of charged states, and of those with a shallow or localised carrier.", "The chemical potentials rest on energies at 0 K in r²SCAN, by our DFT code, of the elements, the host and any competing phases, each relaxed within its symmetry and searched for lower magnetic states in small cells. Those phases were picked from lists of known and predicted crystals by earlier calculations and learned potentials' estimates, so one may have been missed. Unmeasured cells that seem to be only the host with a little of the guest weren't counted.", "The potentials depend on a compound of which our lists have no measured structure. If it isn't really so stable, the defect would usually cost less."], "on HSE06": ["Our DFT code then relaxed the perfect cell and four of the defect's structures in HSE06, on the same lattice. The perfect cell's atoms moved by up to 0.01 Å, which gained 0.02 eV, and the defect's structures were given the same moves beforehand. The valence-band top and the gap of 6.64 eV are HSE06's by our DFT code for the crystal's own cell, whose atoms were relaxed likewise, but on a k-mesh and with its symmetry kept. That hardly changed the gap.", "At each structure's end our DFT code searched for a lower electronic state, with the net spin free. The atoms were held in that search, so it can miss a state that is lower only once they have moved. For the states that count it found none more than 0.03 eV lower.", "With r²SCAN, VASP also relaxed the states that are stable or nearly so in a larger supercell, of 132 atoms whose images lie 12.8 Å apart, and corrected them likewise. That changed their energies by 0.00 eV at +1, −0.02 eV at 0 and +0.11 eV at −1. HSE06 wasn't run in that cell, and its energies at those charges are given the same changes. Any other charge takes the change of the nearest one that was repeated without a trapped carrier. Where its own electron is spread and not trapped, that state takes the change of the one without it.", "As the Fermi level rises through the gap, the defect's charge goes from +1 to 0, then −1. (+1/0) lies 5.86 eV above the valence-band top and 0.78 eV below the conduction-band bottom. (0/−1) lies 6.08 eV above the valence-band top and 0.56 eV below the conduction-band bottom.", "Counting from the valence-band top, the study from r²SCAN's energies, in the same gap, has (+1/0) at 5.53 eV; (0/−1) unsettled at 6.24 eV. That study's energy at a charge of 0 isn't plain r²SCAN's, whose self-interaction tends to spread a carrier. The trapped electron's energy is taken from its orbital, as calculated in the same structure without that carrier. Not all of that study's levels are settled.", "At a charge of +1, it has 4 O at 2.06 Å and 4 F at 2.39 to 2.48 Å, where Y had 4 O at 2.26 Å and 4 F at 2.43 Å. At a charge of 0, with one unpaired electron and 67% of the atoms' spin on six Y, it has 4 O at 2.04 to 2.08 Å and 4 F at 2.37 to 2.52 Å, where Y had 4 O at 2.26 Å and 4 F at 2.43 Å. At a charge of −1, it has 4 O at 2.02 to 2.08 Å and 4 F at 2.38 to 2.56 Å, where Y had 4 O at 2.26 Å and 4 F at 2.43 Å.", "The defect's own relaxation in HSE06 gained 0.00 eV at +1, 0.01 eV at 0 and 0.02 eV at −1. With self-interaction taken out, the study in r²SCAN traps an electron 1.10 eV from the conduction-band bottom, at a charge of 0. Methods can differ by half an eV or more on such a carrier, even on one structure.", "At a charge of 0 the defect can capture a hole from the valence-band top, which frees 5.86 eV. The atoms then move, by 2.1 amu^½ Å in mass-weighted distance, and give 1.17 eV to phonons, so the emission peaks at 4.69 eV. Of that relaxation, 0.35 eV is the correction for the cell's size, mostly for the ions' polarisation beyond it. The motion and its forces are only those within the cell. By the forces that set off that motion, the phonons' mean energy is 59 meV, and so the Huang–Rhys factor is 20. That makes the band 0.62 eV wide at half its height in the cold, and 0.69 eV at 300 K. The two states' parabolas cross 4.7 eV up, which is the classical barrier to capture without light. Any error in HSE06's gap passes into these energies. Stiff modes rule the phonons' mean energy, so the Huang–Rhys factor is a lower bound. This isn't the light of a transition within Hf's own d or f shells, which wasn't calculated. This hybrid's light, as it's calculated here, wasn't checked against measurement.", "Where Hf has a partly filled d or f shell, its levels are less sure, since its starting structures and spins come from semilocal functionals, and a hybrid too can misplace such a shell.", "The charge 0 is stable by only 0.11 eV, which is within this method's error, so it may not be stable at all. In the study in r²SCAN, the last electron at a charge of −1 is bound hardly more deeply, if at all, than one that traps itself in the perfect crystal, which gains perhaps 0.66 eV with its self-interaction avoided. So it may belong or pass to the host, and that charge may not be stable. HSE06 often makes so wide a gap too narrow, by a few tenths of an eV or, in the widest, by over 2 eV, so levels may lie further from one edge or both than is given, and one just inside the true gap may be missed."], "on DD-RSH-CAM": ["Our DFT code then relaxed the perfect cell and four of the defect's structures in DD-RSH-CAM, on the same lattice. The perfect cell's atoms moved by up to 0.01 Å, which gained 0.02 eV, and the defect's structures were given the same moves beforehand. The valence-band top and the gap of 8.52 eV are DD-RSH-CAM's by our DFT code for the crystal's own cell, whose atoms were relaxed likewise, but on a k-mesh and with its symmetry kept. That hardly changed the gap. DD-RSH-CAM's share of exact exchange falls from 100% at short range to 31% at long range, which is the inverse of the crystal's electronic permittivity, and is half way between at 0.3 Å.", "At each structure's end our DFT code searched for a lower electronic state, with the net spin free. The atoms were held in that search, so it can miss a state that is lower only once they have moved. For the states that count it found none more than 0.03 eV lower.", "With r²SCAN, VASP also relaxed the states that are stable or nearly so in a larger supercell, of 132 atoms whose images lie 12.8 Å apart, and corrected them likewise. That changed their energies by 0.00 eV at +1, −0.02 eV at 0 and +0.11 eV at −1. DD-RSH-CAM wasn't run in that cell, and its energies at those charges are given the same changes. Any other charge takes the change of the nearest one that was repeated without a trapped carrier. Where its own electron is spread and not trapped, that state takes the change of the one without it.", "As the Fermi level rises through the gap, the defect's charge goes from +1 to 0, then −1. (+1/0) lies 7.15 eV above the valence-band top and 1.37 eV below the conduction-band bottom. (0/−1) lies 7.37 eV above the valence-band top and 1.16 eV below the conduction-band bottom.", "Counting from the valence-band top, the study from r²SCAN's energies, in HSE06's gap of 6.6 eV, has (+1/0) at 5.53 eV; (0/−1) unsettled at 6.24 eV. That puts (+1/0) 1.10 eV below HSE06's conduction-band bottom. That study's energy at a charge of 0 isn't plain r²SCAN's, whose self-interaction tends to spread a carrier. The trapped electron's energy is taken from its orbital, as calculated in the same structure without that carrier. Not all of that study's levels are settled.", "At a charge of +1, it has 4 O at 2.06 Å and 4 F at 2.39 to 2.48 Å, where Y had 4 O at 2.26 Å and 4 F at 2.43 Å. At a charge of 0, with one unpaired electron and 67% of the atoms' spin on six Y, it has 4 O at 2.03 to 2.08 Å and 4 F at 2.36 to 2.52 Å, where Y had 4 O at 2.26 Å and 4 F at 2.43 Å. At a charge of −1, it has 4 O at 2.02 to 2.07 Å and 4 F at 2.38 to 2.56 Å, where Y had 4 O at 2.26 Å and 4 F at 2.43 Å.", "The defect's own relaxation in DD-RSH-CAM gained 0.01 eV at +1, 0.01 eV at 0 and 0.03 eV at −1. With self-interaction taken out, the study in r²SCAN traps an electron 1.10 eV from the conduction-band bottom, at a charge of 0. Methods can differ by half an eV or more on such a carrier, even on one structure.", "At a charge of 0 the defect can capture a hole from the valence-band top, which frees 7.15 eV. The atoms then move, by 2.2 amu^½ Å in mass-weighted distance, and give 1.34 eV to phonons, so the emission peaks at 5.81 eV. Of that relaxation, 0.36 eV is the correction for the cell's size, mostly for the ions' polarisation beyond it. The motion and its forces are only those within the cell. By the forces that set off that motion, the phonons' mean energy is 61 meV, and so the Huang–Rhys factor is 22. That makes the band 0.67 eV wide at half its height in the cold, and 0.74 eV at 300 K. The two states' parabolas cross 6.3 eV up, which is the classical barrier to capture without light. Any error in DD-RSH-CAM's gap passes into these energies. Stiff modes rule the phonons' mean energy, so the Huang–Rhys factor is a lower bound. This isn't the light of a transition within Hf's own d or f shells, which wasn't calculated. This hybrid's light, as it's calculated here, wasn't checked against measurement.", "Where Hf has a partly filled d or f shell, its levels are less sure, since its starting structures and spins come from semilocal functionals, and a hybrid too can misplace such a shell.", "The charge 0 is stable by only 0.11 eV, which is within this method's error, so it may not be stable at all. In the study in r²SCAN, the last electron at a charge of −1 is bound hardly more deeply, if at all, than one that traps itself in the perfect crystal, which gains perhaps 0.66 eV with its self-interaction avoided. So it may belong or pass to the host, and that charge may not be stable. In our tests on oxides of Zn, Cd or main-group metals, DD-RSH-CAM's gap was usually wider than the measured one, in nine of them by 0.7 eV on average. So this gap may be too wide, and levels may lie nearer one edge or both than is given."]}, "run_times": ["HSE06 single point, with a search for lower states, in our DFT code, 2 runs (66 atoms): 99 to 251 s each on 8 vCPUs (AMD EPYC).", "HSE06 relaxation, with a search for lower states, in our DFT code, 5 runs (66 atoms): 174 to 1,028 s each on 8 vCPUs (AMD EPYC, Intel Xeon).", "HSE06 band edges of the host in our DFT code (6 atoms): 12 s on 16 vCPUs (AMD EPYC).", "HSE06 relaxation of the host's own cell in our DFT code (6 atoms): 43 s on 8 vCPUs (AMD EPYC).", "HSE06 band edges of the host in our DFT code (6 atoms): 22 s on 8 vCPUs (AMD EPYC).", "DD-RSH-CAM single point, with a search for lower states, in our DFT code, 2 runs (66 atoms): 195 to 415 s each on 8 vCPUs (AMD EPYC).", "DD-RSH-CAM relaxation, with a search for lower states, in our DFT code, 5 runs (66 atoms): 368 to 2,129 s each on 8 vCPUs (AMD EPYC, Intel Xeon).", "DD-RSH-CAM band edges of the host in our DFT code (6 atoms): 27 s on 16 vCPUs (AMD EPYC).", "DD-RSH-CAM relaxation of the host's own cell in our DFT code (6 atoms): 59 s on 8 vCPUs (AMD EPYC).", "DD-RSH-CAM band edges of the host in our DFT code (6 atoms): 104 s on 8 vCPUs (Intel Xeon).", "HSE06 single point of a reference in our DFT code, 2 runs (2 atoms): 32 to 61 s each on 8 vCPUs (AMD EPYC).", "r²SCAN single point, with a search for lower states, in our DFT code, 4 runs (66 atoms): 31 to 114 s each on 8 vCPUs (AMD EPYC).", "r²SCAN single point of a reference in our DFT code, 2 runs (2 atoms): 6 to 7 s each on 8 vCPUs (AMD EPYC)."]}